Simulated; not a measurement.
{"formula": "ScRhAs", "space_group": "Pnma", "property": "Bader charges", "method": {"name": "r²SCAN, with Bader's analysis of the density", "program": "our DFT code", "known_error": "In our tests on over 100 crystals, our DFT code's and VASP's mean charges of an element differed by 0.01 e in the median, and by about 0.3 e at most, in perchlorates, where our DFT code's match a calculation with all the electrons."}, "notes": ["A Bader charge is not an oxidation state: in a salt it's usually smaller, and in an alloy it also counts how the atoms share the space.", "Our own script averages the atoms' charges, and gives any maximum of the density on a bond between two like atoms of a non-metal or metalloid to those atoms.", "Electrons between the atoms, as in an electride, count as an atom's unless the density has a maximum there."], "structure": {"cell": {"a": 6.546, "b": 3.986, "c": 7.535}, "sites": [["Sc", "4c", 0.0292, 0.25, 0.1851], ["Rh", "4c", 0.1522, 0.25, 0.5616], ["As", "4c", 0.2646, 0.25, 0.8795]], "relaxed_in": "r²SCAN", "starting_structure": "a calculated one from the Alexandria database"}, "values": {"mean_charges_e": {"Sc": 1.59, "Rh": -0.73, "As": -0.86}, "mean_basin_volumes_Å3": {"Sc": 10.8, "Rh": 19.0, "As": 19.4}}, "ground_state": {"method": "r²SCAN", "program": "our DFT code", "energy_above_hull_meV_per_atom": 5, "magnetic_order": "none"}, "notes_on_the_results": {"notes": ["The remaining notes are on the crystal's structure and ground state.", "The crystal lies 5 meV per atom above another structure of this formula, one from OQMD in space group P-62m."]}, "run_times": {"this_property": ["Our DFT code, r²SCAN single point with Bader charges (12 atoms, 450 k-points): 71 s on 4 vCPUs (Intel Xeon)."]}}